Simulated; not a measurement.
{"formula": "RbCu2(SO4)2(OH)·H2O", "space_group": "Cm", "property": "magnetic ground state among collinear orders", "method": {"name": "r²SCAN+U (U = 3 eV on Cu)", "program": "dft", "known_error": "It can choose the wrong order, or give one to a crystal that really has none, and on three antiferromagnets of divalent Cu in our tests, r²SCAN with a U made the strongest coupling 1.3 to 1.9 times the measured one. Its competing phases and elements may have used any of our builds. Put on one zero, their energies agreed within 0.13 meV per atom in nine of ten, but about one magnetic run in fifty ended in another state."}, "notes": ["The moments are spins alone, and a site's is that within a sphere whose radius is about 0.4 of its atom's shortest bond.", "A label such as O7 counts that element's sites, in the structure's order.", "In our tests on ten oxides and oxychlorides of divalent Cu, the gap in r²SCAN with a U missed measured ones by 0.4 eV on average, and was from 1.0 too narrow to 0.4 too wide."], "caution": "Some of these results are doubtful; see the notes after them.", "structure": {"cell": {"a": 9.046, "b": 6.3, "c": 7.844, "beta": 116.7}, "sites": [["Rb", "2a", 0.0009, 0, -0.0011], ["Cu", "4b", 0.2476, 0.2453, 0.502], ["H", "2a", 0.1978, 0, 0.7087], ["H", "2a", 0.7976, 0, 0.2841], ["H", "2a", 0.9729, 0, 0.4834], ["S", "2a", 0.428, 0, 0.223], ["S", "2a", 0.5724, 0, 0.7752], ["O", "2a", 0.1528, 0, 0.5705], ["O", "2a", 0.3212, 0, 0.3211], ["O", "2a", 0.3303, 0, 0.017], ["O", "2a", 0.6703, 0, 0.9814], ["O", "2a", 0.68, 0, 0.6779], ["O", "2a", 0.8424, 0, 0.4229], ["O", "4b", 0.0353, 0.3056, 0.2819], ["O", "4b", 0.4653, 0.1943, 0.7156]], "relaxed_in": "r²SCAN+U (U = 3 eV on Cu)", "starting_structure": "a calculated one from the Materials Project"}, "values": {"magnetic_order": "antiferromagnetic", "kind_of_order_is_decided_in_this_method": true, "net_moment_μB_per_formula_unit": 0.0, "site_moments_μB": {"Cu": [0.75, -0.75], "O7": [0.04, -0.04], "O8": [0.04, -0.04]}, "list_of_orders": [{"order": "the ground state's order (spins opposed in all of the Cu–Cu pairs at 3.09 Å, all at 3.21 Å, all at 4.52 Å and all at 7.08 Å)", "energy_meV_per_magnetic_atom": -1.3}, {"order": "spins opposed in all of the Cu–Cu pairs at 3.09 Å, all at 3.21 Å, all at 4.52 Å and none at 7.08 Å", "energy_meV_per_magnetic_atom": -1.3}, {"order": "spins opposed in all of the Cu–Cu pairs at 3.09 Å, all at 3.21 Å, none at 4.52 Å and all at 7.08 Å", "energy_meV_per_magnetic_atom": -0.7}, {"order": "spins opposed in none of the Cu–Cu pairs at 3.09 Å, all at 3.21 Å, half at 4.52 Å and half at 7.08 Å", "energy_meV_per_magnetic_atom": -0.6}, {"order": "parallel spins", "energy_meV_per_magnetic_atom": 0}]}, "ground_state": {"method": "r²SCAN+U", "program": "dft", "energy_above_hull_meV_per_atom": 0}, "notes_on_the_results": {"notes": ["By their coarse meshes of k-points, the list's energies can be several meV off.", "Spins are opposed in all of the Cu–Cu pairs at 3.09 Å and in all at 3.21 Å. The spins form alternating (110) layers, 2.5 Å apart.", "This is the lowest state found from 11 collinear starts. The list's distances and energies, per Cu, are from rougher runs with fewer k-points, on the structure relaxed from parallel spins. With the full k-points, and relaxed only where that promised a gain, this state lies 1.3 meV per Cu below parallel spins. Relaxing this order promised next to no gain, so its structure is the one to which the parallel start relaxed. The list leaves out further states, from −0.6 up.", "The electrons with a U may settle in several states, and this is the lowest that a search found in this cell."]}}